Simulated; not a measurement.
{"formula": "IrCuAg", "space_group": "P4/nmm", "property": "relaxed structure and formation energy", "method": {"name": "r²SCAN", "program": "dft", "known_error": "On alloys and other crystals with few anions or none in our tests, it missed measured formation enthalpies by 0.05 eV per atom and volumes by 1.5% on average. Its competing phases and elements may have used any of our builds. Put on one zero, their energies agreed within 0.13 meV per atom in nine of ten, but about one magnetic run in fifty ended in another state."}, "notes": ["A learned potential took the relaxation's first steps, and DFT finished it. No distortion of lower symmetry was looked for, except any that an order of spins or orbitals brings, so the crystal may be unstable against one.", "The values with spin–orbit coupling rest on a further run, with no atom moved. All the others leave it out.", "The hull is built from a list of measured and predicted phases of these elements, in the same method. Most of those were relaxed by a learned potential and then loosely by DFT, which in a few left the potential's cell as it was.", "In our tests the cohesive energies of 22 transition metals missed by 0.4 eV per atom on average, and a compound carries its elements' errors in proportion.", "The states at the Fermi level are averaged over about 0.1 eV.", "The formation energy is relative to fcc Ir, fcc Cu and fcc Ag.", "Our list of phases has no other structure of this formula, so none was compared."], "values": {"formation_energy_eV_per_atom": 0.077, "energy_above_hull_meV_per_atom": 77, "cohesive_energy_eV_per_atom": 4.55, "band_gap_eV": 0.0, "states_at_fermi_level_per_eV_per_atom": 0.37, "unenhanced_sommerfeld_coefficient_mJ_per_K2_per_mol_of_atoms": 0.88, "density_g_per_cm3": 14.04, "volume_Å3_per_atom": 14.33, "magnetic_order": "none", "formation_energy_with_spin_orbit_eV_per_atom": 0.074, "band_gap_with_spin_orbit_eV": 0.0, "states_at_fermi_level_with_spin_orbit_per_eV_per_atom": 0.39, "dimensions_of_bonding": 3, "is_polar": false, "nearest_neighbours_Å": {"Ir–Cu": 2.64, "Ir–Ir": 2.64, "Cu–Ag": 2.72}, "neighbours": {"Ir": "8 Ir (4 at 2.64 and 4 at 2.75 Å) and 4 Cu at 2.64 Å [cuboctahedron]", "Cu": "4 Ir at 2.64 Å, 4 Ag at 2.72 Å and 4 Cu at 2.75 Å [cuboctahedron]", "Ag": "4 Cu at 2.72 Å and 8 Ag (4 at 2.75 and 4 at 2.94 Å) [cuboctahedron]"}, "shortest_distances_of_other_pairs_Å": {"Ir–Ag": 3.7}, "lowest_mixture_of_other_formulas": [{"formula": "Ag", "share_of_atoms": 0.333}, {"formula": "Cu", "share_of_atoms": 0.333}, {"formula": "Ir", "share_of_atoms": 0.333}], "energy_above_that_mixture_meV_per_atom": 77}, "structure": {"origin_choice": 2, "cell": {"a": 2.748, "c": 11.389}, "sites": [["Ir", "2c", 0.25, 0.25, 0.0783], ["Cu", "2c", 0.25, 0.25, 0.7641], ["Ag", "2c", 0.25, 0.25, 0.4034]], "relaxed_in": "r²SCAN", "before_relaxation": {"source": "a calculated one from the Alexandria database", "space_group": "P4/nmm", "origin_choice": 2, "cell": {"a": 2.776, "c": 11.554}, "sites": [["Ir", "2c", 0.25, 0.25, 0.0776], ["Cu", "2c", 0.25, 0.25, 0.7652], ["Ag", "2c", 0.25, 0.25, 0.4033]]}}, "notes_on_the_results": {"notes": ["No lower state came from starting with parallel or opposed spins."]}, "run_times": {"relaxation_and_ground_state": ["The learned potential PET-MAD, first guess at the structure, which DFT may not use (6 atoms): 11 s on 4 vCPUs (AMD EPYC).", "r²SCAN single point, 11 runs: from 6 s (6 atoms, 400 k-points, light settings) to 37 s (12 atoms, 196 k-points, spin-polarised, light settings) on 4 vCPUs, summing to 2.8 min.", "r²SCAN single point (12 atoms, 200 k-points, spin-polarised, light settings): 10 s on 16 vCPUs (AMD EPYC).", "r²SCAN relaxation (6 atoms, 484 k-points, 5 steps): 16 s on 4 vCPUs (Intel Xeon).", "r²SCAN single point with band energies (6 atoms, 512 k-points, bands at 241 k-points): 25 s on 4 vCPUs (Intel Xeon).", "r²SCAN single point with density of states (6 atoms, 363 k-points, 2,904-point k-mesh for the density of states): 14 s on 4 vCPUs (Intel Xeon).", "r²SCAN+SOC single point with density of states (6 atoms, 363 k-points, 2,904-point k-mesh for the density of states): 18 s on 16 vCPUs (AMD EPYC).", "Together these used 23 vCPU-minutes."]}}